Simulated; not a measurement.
{"formula": "C10H11MnO3", "space_group": "P2_1/m", "property": "electric field gradients and quadrupole couplings", "method": {"name": "r²SCAN+rVV10", "program": "dft", "known_error": "In our tests on 74 crystals, 83 quadrupole couplings of various elements lay typically 10% from the measured ones, and within 25% four times in five, though small ones can be far off."}, "notes": ["The gradients are for atoms at rest. Vzz is the tensor's principal value of largest size. A coupling is the size of eQVzz/h, for the isotope's tabulated quadrupole moment Q (Stone, IAEA, INDC(NDS)-0833, 2021). A site's number counts its element's sites in the structure's order.", "Our tests had no ²H. Where water or a CH₃, NH₃ or NH₄ group turns, a measured coupling is an average, and can be far smaller.", "The remaining notes are on the crystal's structure and ground state.", "In a crystal of molecules, the gap in r²SCAN+rVV10 was typically 35 to 45% narrower than by G₀W₀ in our tests."], "caution": "Some of these results are doubtful; see the notes after them.", "structure": {"cell": {"a": 5.743, "b": 13.034, "c": 6.319, "beta": 96.41}, "sites": [["Mn", "2e", 0.0949, 0.25, 0.0395], ["H", "2e", 0.3573, 0.25, 0.4664], ["H", "4f", 0.166, 0.5656, 0.8782], ["H", "4f", 0.2052, 0.001, 0.2414], ["H", "4f", 0.2027, 0.0268, 0.5144], ["H", "4f", 0.2834, 0.6835, 0.7818], ["H", "4f", 0.4269, 0.0787, 0.3782], ["C", "2e", 0.1835, 0.25, 0.3796], ["C", "2e", 0.8773, 0.25, 0.8162], ["C", "4f", 0.0877, 0.1526, 0.3153], ["C", "4f", 0.1293, 0.6408, 0.8093], ["C", "4f", 0.2408, 0.06, 0.3632], ["C", "4f", 0.2781, 0.1564, 0.9373], ["O", "2e", 0.7327, 0.25, 0.6742], ["O", "4f", 0.4002, 0.0979, 0.868]], "relaxed_in": "r²SCAN+rVV10", "starting_structure": "a measured one from the Crystallography Open Database"}, "values": {"sites": {"Mn": {"Vzz_1e21_V_per_m2": -5.43, "asymmetry": 0.81, "Vzz_axis": "at 43° to its shortest bond (to C)", "isotope": "55Mn", "quadrupole_coupling_size_MHz": 43.3, "highest_NQR_line_MHz": 11.8}, "H1": {"Vzz_1e21_V_per_m2": 2.79, "asymmetry": 0.08, "isotope": "2H", "quadrupole_coupling_size_MHz": 0.193, "highest_NQR_line_MHz": 0.149}, "H2": {"Vzz_1e21_V_per_m2": 2.91, "asymmetry": 0.06, "isotope": "2H", "quadrupole_coupling_size_MHz": 0.201, "highest_NQR_line_MHz": 0.154}, "H3": {"Vzz_1e21_V_per_m2": 2.8, "asymmetry": 0.04, "isotope": "2H", "quadrupole_coupling_size_MHz": 0.194, "highest_NQR_line_MHz": 0.147}, "H4": {"Vzz_1e21_V_per_m2": 2.78, "asymmetry": 0.03, "isotope": "2H", "quadrupole_coupling_size_MHz": 0.192, "highest_NQR_line_MHz": 0.146}, "H5": {"Vzz_1e21_V_per_m2": 3.05, "asymmetry": 0.08, "isotope": "2H", "quadrupole_coupling_size_MHz": 0.211, "highest_NQR_line_MHz": 0.162}, "H6": {"Vzz_1e21_V_per_m2": 2.8, "asymmetry": 0.04, "isotope": "2H", "quadrupole_coupling_size_MHz": 0.194, "highest_NQR_line_MHz": 0.147}, "C1": {"Vzz_1e21_V_per_m2": 2.24, "asymmetry": 0.22}, "C2": {"Vzz_1e21_V_per_m2": -6.53, "asymmetry": 0.02}, "C3": {"Vzz_1e21_V_per_m2": 3.8, "asymmetry": 0.2}, "C4": {"Vzz_1e21_V_per_m2": 1.9, "asymmetry": 0.37}, "C5": {"Vzz_1e21_V_per_m2": 0.96, "asymmetry": 0.11}, "C6": {"Vzz_1e21_V_per_m2": -6.42, "asymmetry": 0.06}, "O1": {"Vzz_1e21_V_per_m2": 0.25, "asymmetry": 0.3, "isotope": "17O", "quadrupole_coupling_size_MHz": 0.154, "highest_NQR_line_MHz": 0.045}, "O2": {"Vzz_1e21_V_per_m2": 0.71, "asymmetry": 0.12, "isotope": "17O", "quadrupole_coupling_size_MHz": 0.441, "highest_NQR_line_MHz": 0.132}}}, "ground_state": {"method": "r²SCAN+rVV10", "program": "dft", "energy_above_hull_meV_per_atom": 246, "magnetic_order": "none"}, "notes_on_the_results": {"notes": ["By Löwdin's projections, Mn's d orbitals hold 5.97 electrons, and dxy + dx²−y² − (dxz + dyz)/2 − dz² is −0.16, with z along the axis of Vzz. These counts move charge from anions to cations, so they compare only between sites with like neighbours, and to about 0.03 electron. A positive imbalance makes Vzz more positive, but uneven p orbitals, which aren't counted, often outweigh it.", "Where the asymmetry is near 1, Vzz's sign and axis say little.", "The remaining notes are on the crystal's structure and ground state.", "Its volume ends 7% smaller than in the measured structure from which it began. The calculation leaves out thermal and zero-point expansion."]}, "run_times": {"this_property": ["r²SCAN+rVV10 single point with electric field gradients (50 atoms, 80 k-points): 14 s on 16 vCPUs (AMD EPYC).", "r²SCAN+rVV10 single point (50 atoms, 80 k-points): 21 s on 16 vCPUs (AMD EPYC).", "Together these used 9.3 vCPU-minutes."]}}